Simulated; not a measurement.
{"formula": "Bi2ZnFeO6", "space_group": "R3", "property": "altermagnetism and spin splitting", "method": {"name": "r²SCAN+U (U = 2.5 eV on Fe)", "program": "dft", "known_error": "Its classing of a given order agreed with a second analysis for all 137 antiferromagnets in our tests, so it is as sure as the calculated order and structure."}, "notes": ["These values belong to the calculated collinear order, which may well not be the real one, and another order would have others.", "The values leave out spin–orbit coupling.", "The remaining notes are on the crystal's structure and ground state.", "In our tests on oxides, the gap in r²SCAN with a U missed measured ones by 0.5 eV on average, and was about as often too wide as too narrow.", "r²SCAN+U can choose the wrong magnetic order, or give one to a crystal that really has none."], "caution": "The crystal's structure or ground state is in some doubt; see the notes after the results.", "values": {"is_altermagnet": false, "largest_spin_moment_within_a_sphere_μB": 3.9}, "structure": {"cell": {"a": 5.564, "c": 14.193}, "sites": [["Bi", "3a", 0, 0, 0], ["Bi", "3a", 0, 0, 0.4926], ["Zn", "3a", 0, 0, 0.2193], ["Fe", "3a", 0, 0, 0.7141], ["O", "9b", 0.0723, 0.7097, 0.2794], ["O", "9b", 0.0902, 0.3484, 0.7766]], "relaxed_in": "r²SCAN+U (U = 2.5 eV on Fe)", "starting_structure": "a calculated one from the Alexandria database"}, "ground_state": {"method": "r²SCAN+U", "program": "dft", "energy_above_hull_meV_per_atom": 88, "magnetic_order": "antiferromagnetic", "kind_of_order_is_decided_in_this_method": false}, "notes_on_the_results": {"notes": ["In the calculated order, spins are opposed in 2/3 of the Fe–Fe pairs at 5.56 Å and in 1/3 at 5.72 Å. The real crystal's pattern can be another.", "It isn't an altermagnet, since a translation takes one spin's atoms to the other's, which makes the two spins' bands the same at every k-point. None of the orders that were searched is one.", "The remaining notes are on the crystal's structure and ground state.", "The magnetic order is undecided, since the states that were compared may fill their orbitals differently.", "In its magnetic order, a distortion strains the crystal by up to 0.5% and shifts atoms by up to 0.02 Å, which is averaged out in the structure that is given."]}}